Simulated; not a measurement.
{"series": "surface segregation, as the face changes (dopant: Sc; its sublattice: cation sites; crystal: GaN; cover: H)", "what_changes": "the face", "about": "These values are gathered from the members' own records, and the series may have further members that aren't given here. A pair of members is compared in the methods that have both. The methods disagree on it if two put it in opposite orders, each by more than any stated margin, and it's otherwise too close to tell if one is within that margin. Signs are counted likewise. A percentage is null where the mean size is within the margin. Agreement between methods doesn't show that they're right.", "quantities": [{"quantity": "the segregation energy from a deep layer to the lowest site in the outermost layer of the atoms that it replaces, with any cover left in place, in eV", "methods_and_checks": ["Plane-wave PAW DFT on slabs in the DFT code, with no zero-point terms. The structures were relaxed with r²SCAN+rVV10, and any other method is a single point on those. This sort of step missed our check against measurements. Against 6 measured segregation enthalpies on Si(001) and Ge(001), r²SCAN+rVV10 was off by 0.29 eV on average (53% of their mean size), and too low in 4. On the same structures the error was 0.30 eV (53%) in HSE06-D3(BJ), 0.26 eV (47%) in rev-vdW-DF2, 0.28 eV (51%) in RPBE. Of 9 differences over 0.3 eV between those cases, r²SCAN+rVV10 had the right sign in 8, and was off by 0.39 eV (72%) on average. The references are all one laboratory's, from growth that may not have reached equilibrium, and no compound was checked. RPBE has no dispersion term, so can put a state that dispersion binds, as it does a large adsorbed molecule, far too high. The methods' agreement is therefore also counted without it. "], "members": [{"member": "(000-1), with one top atom in four uncovered", "r²SCAN+rVV10": 0.01, "HSE06-D3(BJ)": 0.07, "rev-vdW-DF2": 0.01, "RPBE": 0.0, "ωB97M-V": -0.01}, {"member": "(0001), with one top atom in four uncovered", "r²SCAN+rVV10": -0.37, "HSE06-D3(BJ)": -0.22, "rev-vdW-DF2": -0.3, "RPBE": -0.31, "ωB97M-V": -0.31}, {"member": "(0001)-2×2 with N adatoms", "r²SCAN+rVV10": -0.75, "HSE06-D3(BJ)": -0.69, "rev-vdW-DF2": -0.62, "RPBE": -0.62, "ωB97M-V": -0.84}], "agreement": {"margin": 0.03, "all methods but RPBE": {"on_each_member's_sign": {"agree": 2, "disagree": 0, "too_close_to_tell": 1}, "on_each_pair's_order": {"agree": 3, "disagree": 0}}, "all methods": {"on_each_member's_sign": {"agree": 2, "disagree": 0, "too_close_to_tell": 1}, "on_each_pair's_order": {"agree": 3, "disagree": 0}}, "HSE06-D3(BJ) against r²SCAN+rVV10": {"on_each_member's_sign": {"agree": 2, "disagree": 0, "too_close_to_tell": 1}, "on_each_pair's_order": {"agree": 3, "disagree": 0}, "mean_difference": 0.09, "mean_absolute_difference_as_percent_of_the_mean_size": 23.9, "mean_absolute_difference_in_changes_between_members_as_percent_of_their_mean_size": 11.8}, "rev-vdW-DF2 against r²SCAN+rVV10": {"on_each_member's_sign": {"agree": 2, "disagree": 0, "too_close_to_tell": 1}, "on_each_pair's_order": {"agree": 3, "disagree": 0}, "mean_difference": 0.0667, "mean_absolute_difference_as_percent_of_the_mean_size": 17.7, "mean_absolute_difference_in_changes_between_members_as_percent_of_their_mean_size": 17.1}, "ωB97M-V against r²SCAN+rVV10": {"on_each_member's_sign": {"agree": 2, "disagree": 0, "too_close_to_tell": 1}, "on_each_pair's_order": {"agree": 3, "disagree": 0}, "mean_difference": -0.0167, "mean_absolute_difference_as_percent_of_the_mean_size": 15.0, "mean_absolute_difference_in_changes_between_members_as_percent_of_their_mean_size": 19.7}, "RPBE against r²SCAN+rVV10": {"on_each_member's_sign": {"agree": 2, "disagree": 0, "too_close_to_tell": 1}, "on_each_pair's_order": {"agree": 3, "disagree": 0}, "mean_difference": 0.06, "mean_absolute_difference_as_percent_of_the_mean_size": 17.7, "mean_absolute_difference_in_changes_between_members_as_percent_of_their_mean_size": 18.4}}}, {"quantity": "the segregation energy from a deep layer to the lowest site in the second outermost layer of the atoms that it replaces, with any cover left in place, in eV", "methods_and_checks": ["Plane-wave PAW DFT on slabs in the DFT code, with no zero-point terms. The structures were relaxed with r²SCAN+rVV10, and any other method is a single point on those. This sort of step missed our check against measurements. Against 6 measured segregation enthalpies on Si(001) and Ge(001), r²SCAN+rVV10 was off by 0.29 eV on average (53% of their mean size), and too low in 4. On the same structures the error was 0.30 eV (53%) in HSE06-D3(BJ), 0.26 eV (47%) in rev-vdW-DF2, 0.28 eV (51%) in RPBE. Of 9 differences over 0.3 eV between those cases, r²SCAN+rVV10 had the right sign in 8, and was off by 0.39 eV (72%) on average. The references are all one laboratory's, from growth that may not have reached equilibrium, and no compound was checked. RPBE has no dispersion term, so can put a state that dispersion binds, as it does a large adsorbed molecule, far too high. The methods' agreement is therefore also counted without it. "], "members": [{"member": "(000-1), with one top atom in four uncovered", "r²SCAN+rVV10": -0.11, "HSE06-D3(BJ)": -0.1, "rev-vdW-DF2": -0.06, "RPBE": -0.02, "ωB97M-V": -0.12}, {"member": "(0001), with one top atom in four uncovered", "r²SCAN+rVV10": 0.04, "HSE06-D3(BJ)": 0.07, "rev-vdW-DF2": 0.02, "RPBE": 0.02, "ωB97M-V": 0.05}, {"member": "(0001)-2×2 with N adatoms", "r²SCAN+rVV10": -0.64, "HSE06-D3(BJ)": -0.6, "rev-vdW-DF2": -0.59, "RPBE": -0.66, "ωB97M-V": -0.66}], "agreement": {"margin": 0.03, "all methods but RPBE": {"on_each_member's_sign": {"agree": 2, "disagree": 0, "too_close_to_tell": 1}, "on_each_pair's_order": {"agree": 3, "disagree": 0}}, "all methods": {"on_each_member's_sign": {"agree": 1, "disagree": 0, "too_close_to_tell": 2}, "on_each_pair's_order": {"agree": 3, "disagree": 0}}, "HSE06-D3(BJ) against r²SCAN+rVV10": {"on_each_member's_sign": {"agree": 3, "disagree": 0}, "on_each_pair's_order": {"agree": 3, "disagree": 0}, "mean_difference": 0.0267, "mean_absolute_difference_as_percent_of_the_mean_size": 10.1, "mean_absolute_difference_in_changes_between_members_as_percent_of_their_mean_size": 4.4}, "rev-vdW-DF2 against r²SCAN+rVV10": {"on_each_member's_sign": {"agree": 2, "disagree": 0, "too_close_to_tell": 1}, "on_each_pair's_order": {"agree": 3, "disagree": 0}, "mean_difference": 0.0267, "mean_absolute_difference_as_percent_of_the_mean_size": 15.2, "mean_absolute_difference_in_changes_between_members_as_percent_of_their_mean_size": 10.3}, "ωB97M-V against r²SCAN+rVV10": {"on_each_member's_sign": {"agree": 3, "disagree": 0}, "on_each_pair's_order": {"agree": 3, "disagree": 0}, "mean_difference": -0.00667, "mean_absolute_difference_as_percent_of_the_mean_size": 5.1, "mean_absolute_difference_in_changes_between_members_as_percent_of_their_mean_size": 4.4}, "RPBE against r²SCAN+rVV10": {"on_each_member's_sign": {"agree": 1, "disagree": 0, "too_close_to_tell": 2}, "on_each_pair's_order": {"agree": 3, "disagree": 0}, "mean_difference": 0.0167, "mean_absolute_difference_as_percent_of_the_mean_size": 16.5, "mean_absolute_difference_in_changes_between_members_as_percent_of_their_mean_size": 16.2}}}]}